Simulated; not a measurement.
{"formula": "Sr3La3ScSe8", "space_group": "R-3m", "property": "orbital make-up of the electronic states", "method": {"name": "r²SCAN+rVV10, with Löwdin's projections of the states", "program": "our DFT code", "known_error": "In our tests on 61 crystals, our DFT code and VASP agreed within 0.05 eV on a centre and 1 point on a share nine times in ten, but another choice of orbitals often changes a share by 10 to 60% of itself, and typically moves a centre by 0.1 eV, or by 0.3 for an early metal's d and 0.7 for a metal's p."}, "notes": ["Our DFT code projects the states on free atoms' orbitals, made orthogonal by Löwdin's method, and our own script averages over energy, so counts and shares are approximate.", "A shell's centre is the mean energy of the middle 80% of its filled states, over all its element's atoms, and its marks are the means around their 10% and 90% points. Its count includes its share of the bonds, so a formally empty shell has one too.", "Energies are from the Fermi level, and states are counted down to −12 eV, or −17 for La 5d, Sc 3d and Se 4p. A shell may have gaps between its marks, so its centre is a mean and needn't be a level. Weight in a distant band can pull a mark far out, and the centre too.", "Densities of states are of both spins, and are converged to about 5%, except beside narrow peaks and in dips. Those at the Fermi level are averaged over about 0.1 eV, so beside a steep edge they take in its tail.", "The rest of the states lies in shells that aren't named, such as most elements' outer s, or in no orbital, as between the atoms. Most metals' empty p shells aren't projected on, so their neighbours' counts and shares take in part of that weight.", "The empty d shell of Sr is projected on for the shares, and not for the counts.", "The d shells of Sr, La and Sc are wide enough to take in part of the neighbours' states, so their weight in the filled states and at the Fermi level can be too high.", "The f shell of La is empty in the free atom, so its count is mixed in from other states, and its weight in the filled states and at the Fermi level depends much on the projection.", "These states are calculated without spin–orbit coupling, which would split Se 4p."], "structure": {"cell": {"a": 8.529, "c": 21.434}, "sites": [["Sr", "9d", 0.5, 0, 0.5], ["La", "9e", 0.5, 0, 0], ["Sc", "3a", 0, 0, 0], ["Se", "6c", 0, 0, 0.2508], ["Se", "18h", 0.1548, 0.8452, 0.0753]], "relaxed_in": "r²SCAN+rVV10", "starting_structure": "a calculated one from the Alexandria database"}, "values": {"filled_shells": {"La 5d": {"electrons_per_atom": 2.0, "centre_eV": null, "lower_mark_eV": null, "upper_mark_eV": -0.2}, "La 4f": {"electrons_per_atom": 0.2, "centre_eV": -3.27, "lower_mark_eV": -4.5, "upper_mark_eV": -0.9}, "Sc 3d": {"electrons_per_atom": 1.6, "centre_eV": null, "lower_mark_eV": null, "upper_mark_eV": -1.2}, "Se 4p": {"electrons_per_atom": 4.9, "centre_eV": -3.98, "lower_mark_eV": -5.0, "upper_mark_eV": -3.1}}, "states_at_the_fermi_level_per_eV_per_atom": 0.33, "mean_states_per_eV_per_atom_in_ranges_from_the_fermi_level": {"−1.5 to 0 eV": 0.089, "−0.3 to 0 eV": 0.3, "0 to 0.3 eV": 0.42, "0 to 1.5 eV": 1.56}, "shares_at_the_fermi_level_percent": {"La 5d": 52, "Sr 4d": 19, "Sc 3d": 12, "Se 4p": 7, "La 4f": 6, "the rest": 4}, "states_at_the_fermi_level_per_eV_per_atom_of_its_element": {"Sr 4d": 0.32, "La 5d": 0.86, "La 4f": 0.1, "Sc 3d": 0.58, "Se 4p": 0.042}}, "ground_state": {"method": "r²SCAN+rVV10", "program": "our DFT code", "energy_above_hull_meV_per_atom": 68, "magnetic_order": "none"}, "notes_on_the_results": {"notes": ["Part of La 5d lies far down, among the s bands, which pull its lower mark down to −11.0 eV, and can pull its centre too, which comes out at −4.05 eV, so neither is given as a value.", "Part of Sc 3d lies far down, among the s bands, which pull its lower mark down to −8.3 eV, and can pull its centre too, which comes out at −3.73 eV, so neither is given as a value.", "Within 1.5 eV of the Fermi level the density of states, per eV and atom and averaged over about 0.1 eV, is highest (6.05) at +1.45 eV. Unaveraged, it is under 0.002, as in a gap or a very light band, from about −2.58 to −0.73 eV.", "The remaining notes are on the crystal's structure and ground state.", "The ground state's Fermi level lies about 0.7 eV above a gap of about 1.8 eV, with 2 electrons between them for every 15 atoms."]}, "run_times": {"this_property": ["Our DFT code, r²SCAN+rVV10 single point with density of states, 2 runs (15 atoms, 5×5×5 k-mesh, 10×10×10 k-mesh for the density of states): 35 to 44 s each on 16 vCPUs (AMD EPYC).", "Of these, the runs added for the analysis of the shells (methods run: r²SCAN+rVV10) used 12 vCPU-minutes.", "Of these, the runs added for the analysis of the Fermi level (methods run: r²SCAN+rVV10) used 9.3 vCPU-minutes.", "A calculation may also rest on runs that weren't added for it."]}}